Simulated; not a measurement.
{"title": "Cd dissolved in CoSi₂", "series": ["Cd in silicides, between the sites", "Cd in silicides, on a metal's site", "Cd in silicides, on a non-metal's site", "Guests in CoSi₂, between the sites", "Guests in CoSi₂, on the Co site", "Guests in CoSi₂, on the Si site"], "method": "Plane-wave PAW DFT in our DFT code, in a neutral periodic cell of the ideal crystal, of fixed size, at 0 K, with no zero-point energy or spin–orbit coupling. The learned potential PET-OMat-S 1.0 proposed starting structures, and gives none of the values. r²SCAN relaxed them with quicker settings: a 2×2×2 k-mesh, a smearing of 0.2 eV, coarser grids, larger cores for a host's late metals, and plane waves that fade out around 390 eV. r²SCAN's energies are single points at those structures, on a 5×5×5 mesh (interpolated from a coarser one) with that cutoff at 510 eV and a search for lower electronic and magnetic states, and are extrapolated from a smearing of 0.1 eV to none. PBEsol, RPBE and optB86b-vdW gave single points on the coarse mesh, with spin only where r²SCAN has moments and with those structures stretched to each one's own lattice, and take r²SCAN's correction for the mesh.", "definitions": "A solution energy is that of putting one guest atom in the crystal, and is positive where that costs energy. The guest comes from hexagonal close-packed Cd. A removed host atom goes to a reservoir at either of two limits. Each is where the host meets that pure element (hexagonal close-packed Co; diamond-cubic Si) or, if that comes first, where the other element's vacancies cost nothing. Each method has its own limits, which are named as in r²SCAN. These are outer bounds, which ignore antisites, the host's other compounds and any that the guest would form. A relaxation volume is by how much the defect would swell a free crystal, from the cell's pressure. The strain energy is roughly what that swelling would take off the solution energy, and hasn't been taken off. A route's highest saddle includes the making of any vacancy, and so is its activation energy in equilibrium, along its easiest direction. Routes and sites that aren't listed aren't compared, and may be lower.", "known_errors": "These solution energies haven't been checked against measurements. Interstitials' barriers in compounds haven't been checked against measurements. In compounds, activation energies were on average 51% off the measured ones, and 9 of 10 were too high. That misses our mark for the values. In tests, a final mesh 1.6 times as dense moved 9 solution energies by 0.03 eV on average (0.9% of their size, and 0.06 eV at most). Cells of twice the size moved 15 solution energies by 0.05 eV on average (1.4% of their size, and 0.19 eV at most). VASP in our DFT code's place moved 9 solution energies by 0.01 eV on average (0.3% of their size, and 0.03 eV at most).", "doubts": ["Some of these results are doubtful; see the notes after them."], "host": {"name": "CoSi₂", "structure": "fluorite", "space_group": "Fm-3m (225)", "r²SCAN lattice constants, Å": [5.316, 5.316, 5.316], "r²SCAN bulk modulus, GPa": 197, "supercell": "192 sites, at least 15.04 Å from their images", "formation energy, eV per atom": {"r²SCAN": -0.41, "PBEsol": -0.58, "RPBE": -0.41, "optB86b-vdW": -0.45}, "r²SCAN mean Bader charges, e": {"Co": -1.16, "Si": 0.58}, "r²SCAN chemical potentials, in eV from the pure elements'": {"Co-rich": {"Co": 0.0, "Si": -0.62}, "Si-rich": {"Co": -1.23, "Si": 0.0}}}, "sites": {"on the Co site": {"solution energy, eV": {"against pure Co": {"r²SCAN": 3.84, "PBEsol": 3.94, "RPBE": 3.85, "optB86b-vdW": 3.89}, "Co-rich": {"r²SCAN": 3.84, "PBEsol": 3.94, "RPBE": 3.85, "optB86b-vdW": 3.89}, "Si-rich": {"r²SCAN": 2.61, "PBEsol": 2.2, "RPBE": 2.62, "optB86b-vdW": 2.55}}, "agreement": "r²SCAN, PBEsol, RPBE and optB86b-vdW put its value against pure Co from 3.84 to 3.94 eV, a spread of 3% of r²SCAN's value.", "in r²SCAN": {"guest's nearest atoms' distances, Å": {"Si": [2.57, 2.57, 2.57, 2.57, 2.57, 2.57, 2.57, 2.57]}, "guest's Bader charge, e": -0.42, "guest's Bader volume, Å³": 17.9, "guest's moment, μB": 0.0, "relaxation volume, Å³": 16.0, "those distances in the perfect crystal, Å": {"Si": [2.3, 2.3, 2.3, 2.3, 2.3, 2.3, 2.3, 2.3]}, "guest's distance from the site, Å": 0.0, "largest move of a host atom, Å": 0.27, "strain energy of the fixed cell, eV": 0.07, "atoms around the guest (x y z from it, Å)": "Si 1.48 1.48 -1.48; Si 1.48 -1.48 -1.48; Si -1.48 1.48 -1.48; Si 1.48 -1.48 1.48; Si -1.48 -1.48 1.49; Si -1.48 1.48 1.48; Si -1.49 -1.49 -1.48; Si 1.48 1.49 1.49"}}, "on the Si site": {"solution energy, eV": {"against pure Si": {"r²SCAN": 2.72, "PBEsol": 2.67, "RPBE": 2.51, "optB86b-vdW": 2.42}, "Co-rich": {"r²SCAN": 2.11, "PBEsol": 1.81, "RPBE": 1.89, "optB86b-vdW": 1.75}, "Si-rich": {"r²SCAN": 2.72, "PBEsol": 2.67, "RPBE": 2.51, "optB86b-vdW": 2.42}}, "agreement": "r²SCAN, PBEsol, RPBE and optB86b-vdW put its value against pure Si from 2.42 to 2.72 eV, a spread of 11% of r²SCAN's value.", "in r²SCAN": {"guest's nearest atoms' distances, Å": {"Co": [2.45, 2.45, 2.45, 2.45], "Si": [2.72, 2.72, 2.72, 2.73, 2.73, 2.73]}, "guest's Bader charge, e": 0.26, "guest's Bader volume, Å³": 15.2, "guest's moment, μB": 0.0, "relaxation volume, Å³": 10.0, "those distances in the perfect crystal, Å": {"Co": [2.3, 2.3, 2.3, 2.3], "Si": [2.66, 2.66, 2.66, 2.66, 2.66, 2.66]}, "guest's distance from the site, Å": 0.0, "largest move of a host atom, Å": 0.15, "strain energy of the fixed cell, eV": 0.03, "atoms around the guest (x y z from it, Å)": "Co -1.41 -1.41 -1.41; Co 1.42 1.42 -1.41; Co -1.41 1.42 1.42; Co 1.42 -1.41 1.42; Si 0.00 0.00 -2.72; Si -2.72 0.00 0.00; Si 0.00 -2.72 0.00; Si 2.73 0.00 0.00; Si 0.00 2.73 0.00; Si 0.00 0.00 2.73"}}, "added, as an interstitial": {"solution energy, eV": {"r²SCAN": 3.34, "PBEsol": 3.1, "RPBE": 3.26, "optB86b-vdW": 3.27}, "agreement": "r²SCAN, PBEsol, RPBE and optB86b-vdW put it from 3.10 to 3.34 eV, a spread of 7% of r²SCAN's value.", "in r²SCAN": {"form": "The guest is on a site of Co, 0.08 Å from its centre. An atom of Co (2.6 Å from the guest) lies off the sites, 2.39 Å from an atom of Si.", "guest's nearest atoms' distances, Å": {"Si": [2.55, 2.55, 2.55, 2.56, 2.66, 2.66, 2.66, 2.67], "Co": [2.58]}, "guest's Bader charge, e": -0.27, "guest's Bader volume, Å³": 17.2, "guest's moment, μB": 0.0, "relaxation volume, Å³": 19.4, "atoms around the guest (x y z from it, Å)": "Si 1.43 -1.49 1.49; Si 1.43 1.49 -1.49; Si 1.43 -1.49 -1.49; Si 1.44 1.49 1.49; Co -2.58 0.00 0.00; Si -1.55 -1.53 1.53; Si -1.55 1.53 -1.53; Si -1.56 1.53 1.53; Si -1.55 -1.53 -1.53", "strain energy of the fixed cell, eV": 0.1}}}, "compared": {"Co-rich": {"lowest of these sites": {"r²SCAN": "Si site", "PBEsol": "Si site", "RPBE": "Si site", "optB86b-vdW": "Si site"}, "each route's highest saddle over the guest on its lowest site, eV": {"as an interstitial": {"r²SCAN": 4.05, "PBEsol": 4.08, "RPBE": 3.83, "optB86b-vdW": 4.05}, "by Si vacancies": {"r²SCAN": 2.58, "PBEsol": 2.35, "RPBE": 2.15, "optB86b-vdW": 2.29}}, "lowest of these routes": {"r²SCAN": "by Si vacancies", "PBEsol": "by Si vacancies", "RPBE": "by Si vacancies", "optB86b-vdW": "by Si vacancies"}}, "Si-rich": {"lowest of these sites": {"r²SCAN": "Co site", "PBEsol": "Co site", "RPBE": "Si site", "optB86b-vdW": "Si site"}, "each route's highest saddle over the guest on its lowest site, eV": {"as an interstitial": {"r²SCAN": 3.55, "PBEsol": 3.68, "RPBE": 3.21, "optB86b-vdW": 3.38}, "by Si vacancies": {"r²SCAN": 3.31, "PBEsol": 3.69, "RPBE": 2.77, "optB86b-vdW": 2.96}}, "lowest of these routes": {"r²SCAN": "by Si vacancies", "PBEsol": "as an interstitial", "RPBE": "by Si vacancies", "optB86b-vdW": "by Si vacancies"}}}, "notes_on_the_results": {"doubts": ["The route by Si vacancies has doubts, which its own record lists."]}, "run_times": ["r²SCAN relaxation of the perfect supercell, in our DFT code (192 atoms): 121 s on 16 vCPUs (AMD EPYC).", "r²SCAN single points at the full cutoff, on the fine mesh with a search for lower electronic states, and on the coarse mesh, in our DFT code (192 atoms): 898 s on 32 vCPUs (AMD EPYC).", "single points in PBEsol, RPBE, optB86b-vdW, in our DFT code (192 atoms): 211 s on 8 vCPUs (AMD EPYC).", "relaxations of a reference crystal or molecule in each functional, in our DFT code, 8 runs (2 to 8 atoms): 6 to 29 s each on 8 vCPUs (AMD EPYC).", "a search for single sites' forms with the learned potential PET-OMat-S 1.0, which only proposes structures, 2 runs (192 atoms): 101 to 155 s each on 4 vCPUs (AMD EPYC).", "r²SCAN relaxations of one site, in our DFT code, 2 runs (192 atoms): 119 to 146 s each on 8 vCPUs (AMD EPYC 9755).", "r²SCAN single points at the full cutoff, on the fine mesh with a search for lower electronic states, and on the coarse mesh, in our DFT code, 5 runs (192 to 193 atoms): 63 to 90 s each on one H100.", "single points in PBEsol, RPBE, optB86b-vdW, in our DFT code, 3 runs (192 to 193 atoms): 13 to 26 s each on one H100.", "a search for forms and paths with the learned potential PET-OMat-S 1.0, which only proposes structures, 2 runs (193 atoms): 2,038 to 3,651 s each on 8 vCPUs (AMD EPYC, Intel Xeon).", "a stretch of the search for the lowest path, which is many r²SCAN relaxations and elastic bands, in our DFT code (193 atoms): 546 s on one H100."]}